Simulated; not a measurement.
{"formula": "Ba2TeSe2", "space_group": "I4/mmm", "property": "point defect", "of": {"defect": "As on Se's site"}, "method": {"name": "HSE06 supercell at one k-point, with the atoms held where r²SCAN+rVV10 left them after a search in PBEsol, and corrected for its size", "program": "VASP 6.6.1, with our DFT code for the band gap and the permittivities, and pydefect 0.10.1 for the correction", "known_error": "Only two deep acceptors' levels were checked, which were 0.06 and 0.13 eV deeper than measured; it binds localised holes less deeply than our study in r²SCAN, by up to 2 eV in the widest gaps."}, "notes": ["Charges from +1 to −1 were calculated, in a supercell of 50 atoms whose images lie 11.0 Å apart. There, at one mean-value k-point, away from Γ, VASP relaxed ten defect structures with PBEsol, and then, with r²SCAN+rVV10, the best at each charge that the defect held. A relaxation stops, often at its first step in the second functional, once it is predicted to gain under 4 meV more in the first or 8 meV in the second, and that gain is counted. One that runs out of steps may have up to 50 meV left. The size correction (after Kumagai and Oba) uses a static permittivity of 12 to 27 by axis.", "Each charge's spin was chosen at a k-point that splits degenerate levels, and in PBEsol unless another came close there, so a higher one may be the true one. Only the nearest neighbours are listed, so longer bonds may be left out.", "The remaining notes are on the crystal's structure and ground state.", "The gap in r²SCAN+rVV10 is typically 20 to 30% too narrow, by our tests."], "caution": "Some of these results are doubtful; see the notes after them.", "values": {"host_band_gap_eV": 1.97, "stable_charges": [1, 0, -1], "transition_levels": [{"charges": "+1/0", "above_valence_band_eV": 0.32, "below_conduction_band_eV": 1.65}, {"charges": "0/-1", "above_valence_band_eV": 0.69, "below_conduction_band_eV": 1.27}]}, "structure": {"cell": {"a": 4.527, "c": 16.624}, "sites": [["Ba", "4e", 0, 0, 0.3676], ["Te", "2a", 0, 0, 0], ["Se", "4e", 0, 0, 0.1709]], "relaxed_in": "r²SCAN+rVV10", "starting_structure": "a calculated one from the Alexandria database"}, "ground_state": {"method": "r²SCAN+rVV10", "program": "our DFT code", "energy_above_hull_meV_per_atom": 30, "magnetic_order": "none"}, "notes_on_the_results": {"notes": ["VASP then ran HSE06 on four of the defect's structures and on the perfect cell, with the atoms held. Those are the states that were stable in r²SCAN or might become so, and the hybrid hasn't tested any other charge. The valence-band top is the perfect cell's highest level, moved by r²SCAN's step from its k-point to the true top, and the gap of 2.0 eV is HSE06's by our DFT code. These values leave out spin–orbit coupling, which narrows the ground state's gap by 0.09 eV.", "As the Fermi level rises through the gap, the defect's charge goes from +1 to 0, then −1. (+1/0) lies 0.32 eV above the valence-band top and 1.65 eV below the conduction-band bottom. (0/−1) lies 0.69 eV above the valence-band top and 1.27 eV below the conduction-band bottom.", "Counting from the valence-band top, the study from r²SCAN+rVV10's energies, in the same gap, has (+1/0) unsettled at 0.24 eV; (0/−1) at 0.83 eV. That study's energy at a charge of 0 isn't plain r²SCAN's, whose self-interaction tends to spread a carrier. The trapped hole's energy is taken from its orbital, as calculated in the same structure without that carrier.", "At a charge of −1, it has 1 Te at 2.67 Å and 5 Ba at 3.11 to 3.24 Å, where Se had 1 Te at 2.84 Å and 5 Ba at 3.27 Å. At a charge of 0, with one unpaired electron and 58% of the atoms' spin on one As, it has 1 Te at 2.60 Å and 5 Ba at 3.29 to 3.36 Å, where Se had 1 Te at 2.84 Å and 5 Ba at 3.27 Å. At a charge of +1, with two unpaired electrons and 72% of the atoms' spin on one As and one Te, it has 1 Te at 2.55 Å and 5 Ba at 3.35 to 3.45 Å, where Se had 1 Te at 2.84 Å and 5 Ba at 3.27 Å.", "With self-interaction taken out, the study in r²SCAN traps a hole 0.83 eV from the valence-band top, at a charge of 0. Methods can differ by half an eV or more on such a carrier, even on one structure.", "At a charge of +1 at least one starting structure didn't settle, or rearranged the whole cell, and is left out."]}, "run_times": {"this_property": ["Our DFT code, r²SCAN single point, 2 runs (5 atoms): 6 s (75 k-points) and 6 s (243 k-points) on 4 vCPUs (AMD EPYC).", "Our DFT code, r²SCAN single point with band energies, 3 runs (5 atoms, 75 k-points): from 7 s (bands at 16 k-points) to 11 s (bands at 56 k-points) on 4 vCPUs (AMD EPYC), summing to 25 s.", "Our DFT code, HSE06 single point with band energies (5 atoms, 75 k-points, bands at 5 k-points): 60 s on 16 vCPUs (Intel Xeon).", "Our DFT code, r²SCAN single point with band energies (5 atoms, 147 k-points, bands at 4 k-points): 6 s on 4 vCPUs (Intel Xeon).", "Our DFT code, r²SCAN DFPT Γ-point phonons, permittivity and Born charges with their ground state (5 atoms, 100 k-points, 600-point k-mesh for the density and further k-points of its own for the field's response): 98 s on 4 vCPUs (Intel Xeon).", "pydefect, finite-size charge corrections, 35 runs: 2 to 6 s each on 4 vCPUs (AMD EPYC), summing to 2.1 min.", "Its runs, timed or not, include those on the perfect crystal, and the semilocal search for the defect's structures."]}}